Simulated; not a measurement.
{"material": "amorphous Ge₂₁Te₇₉", "nominal_atomic_percent": {"Ge": 21.0, "Te": 79.0}, "how_its_cells_were_made": "A learned potential (a NEP) cooled 6 melts of about 100 atoms (starting temperature 1200 K) at 0.7 K/ps, under 0.3 GPa, and another, PET-MAD, annealed them. VASP, in r²SCAN+rVV10 without spin, then relaxed each glass's atoms and volume at 0 K. The melts were cooled under a load, which was chosen to bring six trial glasses near their measured densities. So fast a quench leaves more disorder than a real glass has, and the composition may really crystallise or unmix.", "cell": "Number 2 of 6. One cell's values scatter about the glass's.", "atoms_in_the_cell": {"Ge": 21, "Te": 79}, "structure": {"method": "A learned potential's quench, last relaxed in r²SCAN+rVV10 by our DFT code.", "cubic_cell_side_angstrom": 15.211, "positions_angstrom": {"Ge": [[7.09, 0.11, 11.71], [9.05, 0.52, 8.19], [7.89, 5.96, 6.29], [9.5, 0.17, 1.13], [5.5, 13.86, 8.43], [10.11, 3.0, 5.38], [12.38, 3.92, 12.02], [2.56, 6.02, 9.3], [14.24, 11.78, 11.1], [13.51, 3.45, 14.23], [10.98, 11.28, 10.03], [1.79, 1.72, 14.13], [11.32, 1.79, 1.64], [3.84, 8.92, 10.1], [10.76, 7.32, 11.03], [0.36, 2.72, 10.49], [2.77, 5.32, 3.46], [3.91, 4.39, 12.55], [12.25, 11.34, 6.15], [0.21, 4.6, 6.21], [12.71, 1.9, 8.22]], "Te": [[1.34, 0.06, 1.02], [3.81, 13.34, 4.75], [4.03, 4.86, 5.68], [0.76, 12.09, 14.89], [2.16, 2.77, 6.52], [12.51, 5.24, 0.6], [7.77, 2.42, 12.76], [4.05, 13.0, 13.9], [9.93, 14.78, 13.82], [4.34, 1.94, 13.62], [10.04, 11.44, 7.47], [9.2, 9.32, 11.27], [15.18, 1.1, 8.4], [8.13, 9.61, 14.55], [12.49, 12.37, 12.98], [12.33, 2.99, 3.75], [6.21, 10.06, 1.32], [0.8, 4.1, 14.45], [3.13, 14.05, 7.34], [13.0, 13.52, 9.53], [2.43, 10.21, 8.29], [7.9, 2.16, 4.02], [8.97, 14.17, 10.29], [2.9, 3.47, 10.04], [0.86, 6.82, 7.44], [3.99, 14.48, 1.11], [10.18, 5.29, 12.5], [10.02, 5.73, 4.82], [5.07, 6.83, 9.0], [12.9, 4.23, 6.97], [0.77, 10.83, 4.55], [4.13, 10.28, 14.69], [7.87, 5.86, 2.51], [10.43, 9.16, 1.28], [14.82, 13.25, 3.76], [6.35, 11.36, 8.77], [7.5, 1.81, 1.27], [3.85, 3.68, 1.68], [8.92, 12.09, 4.15], [12.71, 8.17, 3.27], [1.57, 12.11, 10.83], [14.35, 12.22, 7.48], [10.87, 6.79, 8.49], [5.22, 10.97, 5.09], [3.08, 6.98, 15.2], [10.02, 3.85, 0.61], [0.16, 5.14, 3.66], [8.76, 9.33, 3.44], [6.19, 7.04, 4.57], [1.0, 10.0, 13.01], [4.78, 0.02, 10.53], [6.16, 5.66, 0.19], [2.11, 7.45, 11.47], [0.36, 7.69, 14.77], [13.15, 7.96, 11.81], [3.47, 8.99, 5.95], [0.49, 0.66, 12.13], [1.64, 1.35, 4.07], [11.31, 0.18, 6.78], [6.95, 3.64, 7.1], [13.41, 11.31, 0.21], [9.07, 3.09, 8.88], [13.36, 9.7, 9.58], [14.31, 5.14, 10.77], [13.79, 0.78, 4.68], [13.17, 1.02, 15.17], [7.05, 15.02, 6.64], [0.0, 9.3, 2.4], [8.27, 7.7, 8.19], [11.63, 1.78, 10.65], [3.39, 7.72, 2.63], [4.41, 1.63, 3.46], [7.29, 7.19, 13.3], [5.45, 10.67, 11.26], [6.39, 4.41, 11.39], [12.07, 12.52, 3.83], [12.8, 8.73, 5.91], [9.35, 12.84, 1.48], [7.24, 13.73, 13.79]]}}, "density": {"method": "The volume that VASP's r²SCAN+rVV10 gave after the learned potential's quench.", "known_error": "It was about 4% under the measured density in 32 chalcogenide glasses and films.", "g_per_cm3": 5.48}, "thermal_conductivity": {"method": "Calculated by the harmonic theory of Allen and Feldman, in r²SCAN+rVV10 without spin, by our plane-wave PAW DFT code. That relaxed the cell's atoms again at its volume, to 0.003 eV/Å, and found its force constants by perturbation theory, at 300 eV and Γ. They were interpolated to 4×4×4 wavevectors, with the long-ranged forces of the Born charges. A mode's diffusivity sums its couplings to the others by the heat flux, and we gave that sum's delta function a Gaussian's standard deviation of 0.27 meV, which is four spacings of the lower half of the modes. The modes have Bose–Einstein statistics, and the structure is frozen at every temperature. Anharmonicity, the long free paths of sound waves, any electrons' heat and a film's interfaces are left out.", "known_error": "It usually reads low, and it failed its check on changes. For about 35 chalcogenide glasses and films at room temperature, it gave a median of about 0.75 of the measured value, and 0.6 to 1.15 for eight in ten. Most bulk selenides read about 0.7, as did Ge₂Sb₂Te₅, the best-measured film, while one laboratory's films and two Te-rich glasses mostly read high. It followed the changes among bulk Ge–Ga–Se glasses, but among like tellurides it did worse than assuming none. Other temperatures are unchecked, and many such glasses soften or crystallise below 600 K.", "at_300_k_w_per_m_k": 0.128, "along_x_y_and_z_at_300_k_w_per_m_k": [0.132, 0.117, 0.136], "by_temperature_w_per_m_k": {"100 K": 0.121, "150 K": 0.125, "200 K": 0.127, "250 K": 0.128, "300 K": 0.128, "400 K": 0.128, "500 K": 0.129, "600 K": 0.129}}, "dielectric_response": {"method": "Perturbation theory in r²SCAN+rVV10 by our DFT code, on one shifted k-point, with the ions' part from the harmonic modes at Γ. One soft mode can dominate that part in a cell.", "known_error": "These weren't checked against measurements, and defect levels in a quenched cell's gap can inflate them. In 99 chalcogenide cells the electronic constant was a median 6% above that of a method in VASP, and the static one 9%. In this cell, the program warned that the k-points may be too few for this response.", "electronic_dielectric_constant": 18.5, "static_dielectric_constant": 34.3, "mean_born_charges_e": {"Ge": 2.16, "Te": -0.57}}, "run_times": ["r²SCAN+rVV10 relaxation, perturbation theory with a field and Allen–Feldman sums in our DFT code (100 atoms): 3,465 s on 16 vCPUs (AMD EPYC)."]}